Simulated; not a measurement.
{"title": "Co-reactant's ligand exchange, on β-Si₃N₄(0001) with 6.0 NH₂ and 6.0 NH per nm²: first SiH₂Cl₂ binds at N–H and loses Cl as HCl; and in this step NH₃ replaces the grafted group's Cl with NH₂, releasing HCl, helped by one NH₃ from the gas, which leaves bound to the hydrogen halide", "sort": "co-reactant's ligand exchange", "process": "Steps of this sort occur in a co-reactant's half-cycle of atomic layer deposition. These molecules and this surface are one of many combinations that were calculated for comparison, and need not be a working process.", "equation": "N–SiH₂Cl* + NH₃ + NH₃ → N–SiH₂(NH₂)* + NH₃·HCl", "notation": "A star marks what is bound to the surface. The atoms before a grafted atom count the surface's hydrogens that its ligands have taken, and it may be bonded to more. Energies from the gas include the helping molecule's own adsorption.", "surface": "β-Si₃N₄(0001) with 6.0 NH₂ and 6.0 NH per nm², carrying the product of N–H* + SiH₂Cl₂ → N–SiH₂Cl* + HCl. Its Si atom is bonded to one NH of the face's own", "molecules": ["SiH₂Cl₂, dichlorosilane (DCS)", "NH₃, ammonia"], "series": [{"series": "on β-Si₃N₄(0001) with 6.0 NH₂ and 6.0 NH per nm²: first SiH₂L₂ binds at N–H and loses L as HL; and in this step NH₃ replaces the grafted group's L with NH₂, releasing HL, helped by one NH₃ from the gas, which leaves bound to the hydrogen halide", "what_changes": "the ligand L", "here": "Cl"}, {"series": "on β-Si₃N₄(0001) with 6.0 NH₂ and 6.0 NH per nm²: first a precursor of Si binds at N–H and loses Cl as HCl; and in this step NH₃ replaces the grafted group's Cl with NH₂, releasing HCl, helped by one NH₃ from the gas, which leaves bound to the hydrogen halide", "what_changes": "the rest of the precursor", "here": "SiH₂Cl₂"}, {"series": "on β-Si₃N₄(0001) with 6.0 NH₂ and 6.0 NH per nm²: first SiH₂Cl₂ binds at N–H and loses Cl as HCl; and in this step NH₃ replaces the grafted group's Cl with NH₂, releasing HCl, with or without a helper, whose own adsorption counts in energies from the gas", "what_changes": "the helping molecule", "here": "one NH₃ from the gas, which leaves bound to the hydrogen halide"}], "method": {"slab": "The slab was cut from the bulk crystal, with five atomic planes. Its lowest layers are held at the bulk's places, and their cut bonds are capped with H. Its top was annealed with the learned potential PET-MAD-S 1.6, and r²SCAN+rVV10 then chose among several forms. The cell has r²SCAN+rVV10's own lattice constants. The crystal's own narrow channels run straight through the slab, to its held back. For this record DFT relaxed all but the 60 held atoms of the slab's 162 (Si₄₆N₆₉H₄₆Cl), in a periodic cell of 13.16 by 13.16 Å at 120° (1.50 nm²) that is 25 Å high.", "dft": "Plane-wave PAW DFT in our DFT code, with a cutoff of 510 eV (around which the plane waves fade out), the Γ point alone, Gaussian smearing of 0.01 eV and a dipole correction. Each gas is one molecule in a box, at the same cutoff. Structures were converged on r²SCAN+rVV10's own forces, to 0.03 eV/Å unless a doubt says otherwise, by our optimiser, in which a learned potential only chooses the next point. Each energy is then a single point with a search for lower electronic states, magnetic ones included. The values in HSE06-D3(BJ), rev-vdW-DF2, RPBE and ωB97M-V are such single points on r²SCAN+rVV10's structures, and not those methods' own minima or saddles. RPBE has no dispersion term, so can put a state that dispersion binds, as it does a large adsorbed molecule, far too high.", "search": "Paths were searched with the potential PET-MAD (PET-MAD-S 1.6, learned from r²SCAN without spin), with D3(BJ) added. From 1 choice of reacting atoms it relaxed 224 poses with the bonds half made, tried to climb from 34 of them to saddles, and drove the bonds from 20 other starts, and found 45 paths, repeats included. A second learned potential made 176 further searches for saddles and relaxed 200 poses of the adsorbed gas. 4 of the lowest paths were then tried in DFT. The record gives one that runs downhill from the gas if there is one, and otherwise the lowest, preferring those without side reactions. Each saddle has a negative curvature in DFT, and was followed down on both sides. A lower path, or another reaction altogether, may exist. Any barrier between the gas and the path's start wasn't searched for in DFT.", "clusters": "A value “on a cluster” is the slab's in ωB97M-V, plus the named method's less ωB97M-V's on H10ClN3Si, which is cut from each structure around the reacting atoms, with H on its 1 cut bonds. A gas is its own cluster. Those runs are our DFT code's, all-electron and scalar-relativistic, with the functionals in x2c-TZVPPall with added diffuse functions, and with no counterpoise correction. CCSD(T) is on restricted Hartree–Fock orbitals, with a frozen core and frozen natural orbitals, in x2c-TZVPPall, and MP2 adds the step to x2c-QZVPPall with diffuse functions, without extrapolating. Whatever the cluster leaves out, such as most of a molecule's binding by dispersion, stays the hybrid's. As a test of the cut, the change from r²SCAN+rVV10 to ωB97M-V in the barrier differs by 0.02 eV between cluster and slab, or 6% of that value.", "zero_point_terms": "They are harmonic, from the vibrations of 14 atoms at and around the reacting bonds, with all the others held. Each is for r²SCAN+rVV10's own states, and needn't suit a method whose value is between others.", "warnings": "The optimiser's points go through the program's interface for dynamics, which can warn of a trajectory's energy whenever the search jumps to an unrelated structure. A real change of electronic state at a given structure shows against its single point, and is then listed as a doubt."}, "known_errors": ["This sort of step missed our check against measurements. Against 4 measured apparent activation energies, of silanes with silica's OH and of water with Al–CH₃, with zero-point terms added, r²SCAN+rVV10 was off by 0.27 eV on average (31% of their mean size), and too low in 2. On the same structures the error was 0.26 eV (30%) in HSE06-D3(BJ), 0.28 eV (33%) in rev-vdW-DF2, 0.48 eV (56%) in RPBE. Of 5 differences over 0.3 eV between those cases, r²SCAN+rVV10 had the right sign in 3, and was off by 0.45 eV (55%) on average. One reference was measured in supercritical CO₂, and one is our slope through two measured rates. No barrier of a metal precursor, or on a nitride, was checked. As a rough test of energies, one molecule's ligand exchanges in r²SCAN+rVV10 released this share of a whole cycle's measured heat, which includes the film's condensation: 72% for Al₂O₃.", "In 97 random steps of this kind, searched with one potential, a second search with twice the tries found a path more than 0.1 eV lower, or one with no barrier, in 16, where barriers averaged 0.9 eV. Three slower ones hadn't ended, and neither search can find a mechanism that wasn't among its routes.", "On our structures, mostly of non-metals, VASP's single points repeated 133 of r²SCAN+rVV10's barriers to 0.008 eV on average (1% of their mean size), and 159 reaction energies to 0.012 eV (1%). A finer k-mesh moved such values by under 0.01 eV on average (under 1%), and by 0.17 eV at most.", "Energies are electronic ones, extrapolated to no smearing, with no zero-point, thermal or entropy terms and no spin–orbit coupling. They hold for this slab and coverage, and the slab's size wasn't varied for this case."], "reacting_bonds": {"site_and_mechanism": "at the grafted Si, with NH₃ taking the proton", "bonds_to_form": ["Si159–N163"], "bonds_to_break": ["N163–H164", "Si159–Cl162"], "pairs_that_the_search_drew_together": ["H164–N167", "H164–Cl162"]}, "outcome": "Three saddles were found on the path. The path's largest rise is from the path's start to the products apart.", "values": [{"quantity": "barrier", "definition": "The energy of saddle 1 less that of the path's start. It's the path's largest rise from a minimum to a later saddle. In CCSD(T) on a cluster, RPBE and ωB97M-V, another of the path's saddles or minima gives a larger value, which is the one given.", "eV": {"r²SCAN+rVV10": 0.34, "CCSD(T) on a cluster": 0.43, "HSE06-D3(BJ)": 0.38, "rev-vdW-DF2": 0.39, "RPBE": 0.55, "ωB97M-V": 0.37}, "agreement": "The slab's 4 methods with dispersion span 0.05 eV, or 15% of r²SCAN+rVV10's value.", "zero_point_term_to_add_eV": {"r²SCAN+rVV10": 0.01}}, {"quantity": "saddle's energy from the gas", "definition": "The energy of saddle 1 less that of the reactants apart. It's negative where the saddle lies below the gas's level. In CCSD(T) on a cluster, RPBE and ωB97M-V, another of the path's saddles or minima gives a larger value, which is the one given.", "eV": {"r²SCAN+rVV10": -0.32, "CCSD(T) on a cluster": -0.18, "HSE06-D3(BJ)": -0.3, "rev-vdW-DF2": -0.2, "RPBE": 0.65, "ωB97M-V": -0.24}, "agreement": "The slab's 4 methods with dispersion agree on the sign, and span 0.12 eV, or 38% of r²SCAN+rVV10's value. RPBE, without dispersion, has the opposite sign to r²SCAN+rVV10.", "zero_point_term_to_add_eV": {"r²SCAN+rVV10": 0.17}}, {"quantity": "reverse barrier", "definition": "The energy of saddle 1 less that of the path's end. It's the largest such rise on the way back from the path's end. In CCSD(T) on a cluster, RPBE and ωB97M-V, another of the path's saddles or minima gives a larger value, which is the one given.", "eV": {"r²SCAN+rVV10": 0.31, "CCSD(T) on a cluster": 0.23, "HSE06-D3(BJ)": 0.27, "rev-vdW-DF2": 0.31, "RPBE": 0.4, "ωB97M-V": 0.23}, "agreement": "The slab's 4 methods with dispersion span 0.08 eV, or 26% of r²SCAN+rVV10's value.", "zero_point_term_to_add_eV": {"r²SCAN+rVV10": -0.01}}, {"quantity": "largest rise", "definition": "Each method's own largest rise from one state to a later one, between the reactants and the products, among the states that it calculated. In r²SCAN+rVV10 it's from the path's start to the products apart.", "eV": {"r²SCAN+rVV10": 0.89, "CCSD(T) on a cluster": 0.97, "HSE06-D3(BJ)": 0.97, "rev-vdW-DF2": 0.84, "RPBE": 0.65, "ωB97M-V": 0.95}, "agreement": "The slab's 4 methods with dispersion span 0.13 eV, or 15% of r²SCAN+rVV10's value.", "zero_point_term_to_add_eV": {"r²SCAN+rVV10": -0.14}}, {"quantity": "adsorption energy", "definition": "The energy of the path's start less that of the reactants apart. It's negative where the gas binds, before it reacts. Only places near the reacting sites were searched.", "eV": {"r²SCAN+rVV10": -0.67, "CCSD(T) on a cluster": -0.61, "HSE06-D3(BJ)": -0.67, "rev-vdW-DF2": -0.58, "RPBE": 0.1, "ωB97M-V": -0.62}, "agreement": "The slab's 4 methods with dispersion agree on the sign, and span 0.09 eV, or 13% of r²SCAN+rVV10's value. RPBE, without dispersion, has the opposite sign to r²SCAN+rVV10.", "zero_point_term_to_add_eV": {"r²SCAN+rVV10": 0.16}}, {"quantity": "reaction energy", "definition": "The energy of the products apart less that of the reactants apart. It's negative where the step releases energy. The surface after was relaxed from this path's end, and may not be in its lowest form.", "eV": {"r²SCAN+rVV10": 0.23, "CCSD(T) on a cluster": 0.36, "HSE06-D3(BJ)": 0.29, "rev-vdW-DF2": 0.26, "RPBE": 0.42, "ωB97M-V": 0.34}, "agreement": "The slab's 4 methods with dispersion agree on the sign, and span 0.11 eV, or 48% of r²SCAN+rVV10's value. RPBE, without dispersion, has the same sign as r²SCAN+rVV10.", "zero_point_term_to_add_eV": {"r²SCAN+rVV10": 0.03}}, {"quantity": "reaction energy to the lowest product found", "definition": "The same equation's energy, to the lowest product of a separate search over sites and conformers, which a learned potential proposed and DFT relaxed. No path to that product was calculated. This case's series take this value. Its route or site, before it relaxed: at the grafted Si, with NH₃ taking the proton. In it Si159 is bonded to H160, H161, N134 and N163; N163 is bonded to H166, H165 and Si159.", "eV": {"r²SCAN+rVV10": 0.12, "HSE06-D3(BJ)": 0.17, "rev-vdW-DF2": 0.13, "RPBE": 0.28, "ωB97M-V": 0.24}, "agreement": "The slab's 4 methods with dispersion agree on the sign, and span 0.12 eV, or 100% of r²SCAN+rVV10's value. RPBE, without dispersion, has the same sign as r²SCAN+rVV10."}, {"quantity": "reaction energy before anything leaves", "definition": "The energy of the path's end less that of the reactants apart.", "eV": {"r²SCAN+rVV10": -0.63, "CCSD(T) on a cluster": -0.41, "HSE06-D3(BJ)": -0.57, "rev-vdW-DF2": -0.51, "RPBE": 0.25, "ωB97M-V": -0.47}, "agreement": "The slab's 4 methods with dispersion agree on the sign, and span 0.16 eV, or 25% of r²SCAN+rVV10's value. RPBE, without dispersion, has the opposite sign to r²SCAN+rVV10.", "zero_point_term_to_add_eV": {"r²SCAN+rVV10": 0.18}}, {"quantity": "desorption energy of what leaves", "definition": "The energy of the products apart less that of the path's end. It includes the surface's relaxation afterwards, and no barrier to it was searched for.", "eV": {"r²SCAN+rVV10": 0.86, "CCSD(T) on a cluster": 0.77, "HSE06-D3(BJ)": 0.86, "rev-vdW-DF2": 0.77, "RPBE": 0.17, "ωB97M-V": 0.81}, "agreement": "The slab's 4 methods with dispersion agree on the sign, and span 0.09 eV, or 10% of r²SCAN+rVV10's value. RPBE, without dispersion, has the same sign as r²SCAN+rVV10.", "zero_point_term_to_add_eV": {"r²SCAN+rVV10": -0.16}}], "rate_constants": {"about": "log₁₀ of rates in s⁻¹ over one saddle at one site, by harmonic transition-state theory. Each takes its method's energies, and r²SCAN+rVV10's quantum vibrations of the atoms that the zero-point terms cover, with those under 50 cm⁻¹ raised to that. The spread is that of the methods with dispersion. It isn't the whole error, since tunnelling, other paths, anharmonic motion and the other atoms' entropy are left out. None is given where a barrier is too low for the theory, or from a molecule that the method binds by under 3kT. They haven't been checked against measurements, and aren't rates of growth or etching.", "tables": [{"of": "From the path's start over saddle 1. The molecule can desorb instead, so this doesn't rank gases by how readily they react. In CCSD(T) on a cluster, RPBE and ωB97M-V another saddle or minimum gives a larger rise, so there the step is probably slower. The products lie above this saddle, so the whole step can be far slower.", "rates": [{"celsius": 100, "log10_per_second": {"r²SCAN+rVV10": 7.4, "CCSD(T) on a cluster": 7.1, "HSE06-D3(BJ)": 6.9, "rev-vdW-DF2": 6.8, "RPBE": null, "ωB97M-V": 7.5}, "spread_in_decades": 0.7}, {"celsius": 200, "log10_per_second": {"r²SCAN+rVV10": 8.4, "CCSD(T) on a cluster": 8.2, "HSE06-D3(BJ)": 8.0, "rev-vdW-DF2": 7.9, "RPBE": null, "ωB97M-V": 8.5}, "spread_in_decades": 0.6}, {"celsius": 300, "log10_per_second": {"r²SCAN+rVV10": 9.0, "CCSD(T) on a cluster": 8.9, "HSE06-D3(BJ)": 8.7, "rev-vdW-DF2": 8.7, "RPBE": null, "ωB97M-V": 9.1}, "spread_in_decades": 0.4}, {"celsius": 400, "log10_per_second": {"r²SCAN+rVV10": 9.5, "CCSD(T) on a cluster": 9.3, "HSE06-D3(BJ)": 9.2, "rev-vdW-DF2": 9.2, "RPBE": null, "ωB97M-V": 9.6}, "spread_in_decades": 0.4}]}, {"of": "Backwards from the path's end over saddle 1. The molecule can desorb instead, so this doesn't rank gases by how readily they react. In CCSD(T) on a cluster, RPBE and ωB97M-V another saddle or minimum gives a larger rise, so there the step is probably slower.", "rates": [{"celsius": 100, "log10_per_second": {"r²SCAN+rVV10": 9.2, "CCSD(T) on a cluster": 11.1, "HSE06-D3(BJ)": 9.6, "rev-vdW-DF2": 9.1, "RPBE": null, "ωB97M-V": 10.8}, "spread_in_decades": 2.0}, {"celsius": 200, "log10_per_second": {"r²SCAN+rVV10": 10.2, "CCSD(T) on a cluster": 11.7, "HSE06-D3(BJ)": 10.6, "rev-vdW-DF2": 10.1, "RPBE": null, "ωB97M-V": 11.5}, "spread_in_decades": 1.6}, {"celsius": 300, "log10_per_second": {"r²SCAN+rVV10": 10.9, "CCSD(T) on a cluster": 12.1, "HSE06-D3(BJ)": 11.2, "rev-vdW-DF2": 10.8, "RPBE": null, "ωB97M-V": 11.9}, "spread_in_decades": 1.3}, {"celsius": 400, "log10_per_second": {"r²SCAN+rVV10": 11.4, "CCSD(T) on a cluster": null, "HSE06-D3(BJ)": 11.6, "rev-vdW-DF2": 11.3, "RPBE": null, "ωB97M-V": null}}]}]}, "notes": ["Where two minima follow each other on the path, the saddle between them wasn't located. They can differ in conformation or in bonding.", "DFT's first path began with a bond already parted or formed, and the way there raised its top to -0.05 eV from the reactants apart in r²SCAN+rVV10. It then tried the proposed paths that start whole and whose saddles lay below that. This record gives the second path. The first's last energy is +0.23 eV."], "states": {"about": "All of these are r²SCAN+rVV10's, unless a key names another method. An atom's number is its place in the cell, and a bonded neighbour is any atom within about 1.3 times the sum of the covalent radii, which at a saddle can be a mere contact. Energies count from the surface before the step, with any arriving gas far away. An imaginary wavenumber is from DFT's curvature along a direction that the optimiser's model gave, so its size is a lower limit. Stiff vibrations are the harmonic ones above 1300 cm⁻¹, of the atoms around the reacting bonds alone. A slab's gap and edges are those of the whole thin slab at its k-points, surface states and underside included, so they aren't the material's own. Where a molecule has no bound empty level, its LUMO is a state of its box. The dipole is the whole cell's, and is positive where its positive end is on top.", "in_order": [{"state": "the surface before the step", "is": "a minimum", "lengths_Å": {"Si159–Cl162": 2.09}, "stiff_vibrations_per_cm": [2237, 2238, 3297], "bonded_neighbours_Å": {"Si159": "H161 1.48, H160 1.48, N134 1.68, Cl162 2.09", "Cl162": "Si159 2.09"}, "bader_charges_e": {"Si159": 2.97, "Cl162": -0.81}, "gap_eV": {"r²SCAN+rVV10": 3.99, "HSE06-D3(BJ)": 4.49}, "band_edges_from_the_vacuum_eV": {"r²SCAN+rVV10": {"highest_filled": -4.71, "lowest_empty": -0.71}, "HSE06-D3(BJ)": {"highest_filled": -5.3, "lowest_empty": -0.81}}, "dipole_e_Å": 0.38}, {"state": "the first arriving gas", "is": "a molecule of NH₃", "lengths_Å": {"N163–H164": 1.01}, "stiff_vibrations_per_cm": [1669, 1671, 3472, 3592, 3593], "bonded_neighbours_Å": {"N163": "H165 1.01, H164 1.01, H166 1.01", "H164": "N163 1.01"}, "bader_charges_e": {"N163": -1.05, "H164": 0.35}, "homo_lumo_gap_eV": {"r²SCAN+rVV10": 6.23, "HSE06-D3(BJ)": 6.76}}, {"state": "the second arriving gas", "is": "a molecule of NH₃", "stiff_vibrations_per_cm": [1669, 1671, 3472, 3592, 3593], "bonded_neighbours_Å": {"N167": "H169 1.01, H168 1.01, H170 1.01"}, "bader_charges_e": {"N167": -1.05}, "homo_lumo_gap_eV": {"r²SCAN+rVV10": 6.23, "HSE06-D3(BJ)": 6.76}}, {"state": "the path's start", "is": "a minimum", "energy_eV": -0.67, "lengths_Å": {"Si159–N163": 3.88, "N163–H164": 1.01, "Si159–Cl162": 2.09, "H164–N167": 4.67, "H164–Cl162": 2.93}, "bonded_neighbours_Å": {"Si159": "H160 1.47, H161 1.48, N134 1.69, Cl162 2.09", "Cl162": "Si159 2.09", "N163": "H165 1.01, H164 1.01, H166 1.03", "H164": "N163 1.01", "N167": "H170 1.01, H169 1.02, H168 1.02"}, "bader_charges_e": {"Si159": 2.96, "Cl162": -0.81, "N163": -1.12, "H164": 0.35, "N167": -1.15, "sum over the atoms from the gas": -0.01}, "gap_eV": {"r²SCAN+rVV10": 3.93, "HSE06-D3(BJ)": 4.44}, "dipole_e_Å": 0.38}, {"state": "saddle 1", "is": "a saddle", "energy_eV": -0.32, "lengths_Å": {"Si159–N163": 2.75, "N163–H164": 1.01, "Si159–Cl162": 2.1, "H164–N167": 2.67, "H164–Cl162": 2.87}, "angles_deg": {"H164–N163–Si159": 103, "Cl162–Si159–N163": 75}, "imaginary_wavenumber_per_cm": 59, "bonded_neighbours_Å": {"Si159": "H160 1.48, H161 1.49, N134 1.70, Cl162 2.10", "Cl162": "Si159 2.10", "N163": "H165 1.01, H164 1.01, H166 1.02", "H164": "N163 1.01", "N167": "H170 1.01, H169 1.02, H168 1.02"}, "bader_charges_e": {"Si159": 2.97, "Cl162": -0.81, "N163": -1.11, "H164": 0.36, "N167": -1.15}, "gap_eV": {"r²SCAN+rVV10": 3.97, "HSE06-D3(BJ)": 4.49}, "dipole_e_Å": 0.29}, {"state": "intermediate 1", "is": "a minimum", "energy_eV": -0.46, "lengths_Å": {"Si159–N163": 2.06, "N163–H164": 1.02, "Si159–Cl162": 2.18, "H164–N167": 2.21, "H164–Cl162": 2.72}}, {"state": "saddle 2", "is": "a saddle", "energy_eV": -0.34, "lengths_Å": {"Si159–N163": 1.97, "N163–H164": 1.03, "Si159–Cl162": 2.32, "H164–N167": 2.15, "H164–Cl162": 2.62}, "angles_deg": {"H164–N163–Si159": 116, "Cl162–Si159–N163": 81}, "imaginary_wavenumber_per_cm": 139, "bonded_neighbours_Å": {"Si159": "H161 1.49, H160 1.52, N134 1.71, N163 1.97, Cl162 2.32", "Cl162": "Si159 2.32", "N163": "H165 1.02, H166 1.03, H164 1.03, Si159 1.97", "H164": "N163 1.03", "N167": "H170 1.01, H168 1.02, H169 1.02"}, "bader_charges_e": {"Si159": 2.99, "Cl162": -0.81, "N163": -1.29, "H164": 0.45, "N167": -1.15}, "gap_eV": {"r²SCAN+rVV10": 4.0, "HSE06-D3(BJ)": 4.52}, "dipole_e_Å": 0.25}, {"state": "intermediate 2", "is": "a minimum", "energy_eV": -0.63, "lengths_Å": {"Si159–N163": 1.82, "N163–H164": 1.09, "Si159–Cl162": 3.44, "H164–N167": 2.95, "H164–Cl162": 1.87}}, {"state": "intermediate 3", "is": "a minimum", "energy_eV": -0.56, "lengths_Å": {"Si159–N163": 1.84, "N163–H164": 1.08, "Si159–Cl162": 3.39, "H164–N167": 1.68, "H164–Cl162": 3.28}}, {"state": "saddle 3", "is": "a saddle", "energy_eV": -0.5, "lengths_Å": {"Si159–N163": 1.8, "N163–H164": 1.27, "Si159–Cl162": 3.65, "H164–N167": 1.33, "H164–Cl162": 3.36}, "angles_deg": {"H164–N163–Si159": 115, "Cl162–Si159–N163": 89}, "imaginary_wavenumber_per_cm": 680, "bonded_neighbours_Å": {"Si159": "H161 1.47, H160 1.49, N134 1.69, N163 1.80", "Cl162": "none", "N163": "H165 1.02, H166 1.04, H164 1.27, Si159 1.80", "H164": "N163 1.27, N167 1.33", "N167": "H170 1.01, H168 1.02, H169 1.05, H164 1.33"}, "bader_charges_e": {"Si159": 3.02, "Cl162": -0.81, "N163": -1.51, "H164": 0.53, "N167": -1.14}, "gap_eV": {"r²SCAN+rVV10": 3.79, "HSE06-D3(BJ)": 4.28}, "dipole_e_Å": 0.45}, {"state": "the path's end", "is": "a minimum", "energy_eV": -0.63, "lengths_Å": {"Si159–N163": 1.75, "N163–H164": 1.74, "Si159–Cl162": 4.13, "H164–N167": 1.07, "H164–Cl162": 3.37}, "bonded_neighbours_Å": {"Si159": "H161 1.48, H160 1.49, N134 1.71, N163 1.75", "Cl162": "none", "N163": "H165 1.01, H166 1.03, Si159 1.75", "H164": "N167 1.07", "N167": "H170 1.01, H168 1.02, H164 1.07, H169 1.10"}, "bader_charges_e": {"Si159": 3.03, "Cl162": -0.79, "N163": -1.58, "H164": 0.51, "N167": -1.15}, "gap_eV": {"r²SCAN+rVV10": 3.76, "HSE06-D3(BJ)": 4.26}, "dipole_e_Å": 0.39}, {"state": "the surface after the step", "is": "a minimum", "lengths_Å": {"Si159–N163": 1.72}, "stiff_vibrations_per_cm": [1582, 2145, 2196, 3448, 3486, 3619], "bonded_neighbours_Å": {"Si159": "H161 1.49, H160 1.49, N134 1.71, N163 1.72", "N163": "H165 1.01, H166 1.01, Si159 1.72"}, "bader_charges_e": {"Si159": 3.04, "N163": -1.6}, "gap_eV": {"r²SCAN+rVV10": 3.93, "HSE06-D3(BJ)": 4.42}, "band_edges_from_the_vacuum_eV": {"r²SCAN+rVV10": {"highest_filled": -4.51, "lowest_empty": -0.58}, "HSE06-D3(BJ)": {"highest_filled": -5.1, "lowest_empty": -0.68}}, "dipole_e_Å": 0.55}, {"state": "the leaving gas", "is": "a molecule of NH₄Cl", "lengths_Å": {"H164–N167": 1.57, "H164–Cl162": 1.38}, "stiff_vibrations_per_cm": [1659, 1660, 1736, 3480, 3606, 3607], "bonded_neighbours_Å": {"Cl162": "H164 1.38", "H164": "Cl162 1.38", "N167": "H170 1.01, H169 1.01, H168 1.01"}, "bader_charges_e": {"Cl162": -0.55, "H164": 0.42, "N167": -1.05}, "homo_lumo_gap_eV": {"r²SCAN+rVV10": 6.24, "HSE06-D3(BJ)": 6.57}}]}, "structures": {"about": "Positions in Å of the reacting groups and the atoms that hold them, with the vacuum along +z. The slab is periodic in its plane, so two bonded atoms may be printed a cell apart. The minima and saddles are r²SCAN+rVV10's.", "the path's start": "N134 1.97 8.89 14.40; Si159 2.33 9.25 16.01; H160 3.32 10.34 16.15; H161 2.78 8.01 16.69; Cl162 0.67 9.88 17.11; N163 2.44 13.04 16.82; H164 2.18 12.36 17.52; H165 2.47 13.94 17.28; H166 1.67 13.07 16.14; N167 -2.02 11.46 15.67; H168 -2.87 11.98 15.44; H169 -2.20 10.48 15.46; H170 -1.84 11.55 16.66", "saddle 1": "N134 1.93 8.86 14.41; Si159 2.66 8.76 15.94; H160 3.66 9.78 16.30; H161 3.39 7.46 15.91; Cl162 1.35 8.32 17.53; N163 1.46 11.17 16.54; H164 0.48 10.91 16.64; H165 1.80 11.34 17.47; H166 1.45 12.04 16.02; N167 -2.00 11.38 15.77; H168 -2.78 11.95 15.44; H169 -2.20 10.43 15.48; H170 -2.02 11.41 16.79", "saddle 2": "N134 1.96 8.92 14.43; Si159 2.20 9.23 16.09; H160 3.41 10.15 16.26; H161 2.87 8.03 16.66; Cl162 0.30 8.36 17.09; N163 1.20 10.90 16.38; H164 0.18 10.84 16.27; H165 1.36 11.22 17.33; H166 1.51 11.66 15.76; N167 -1.91 11.23 15.96; H168 -2.58 11.92 15.65; H169 -2.17 10.35 15.50; H170 -2.06 11.09 16.95", "saddle 3": "N134 1.90 8.98 14.51; Si159 2.42 9.66 15.97; H160 3.77 10.26 15.85; H161 2.44 8.68 17.07; Cl162 -0.30 7.34 16.73; N163 1.36 11.01 16.52; H164 0.17 10.67 16.80; H165 1.74 11.47 17.35; H166 1.20 11.75 15.81; N167 -1.08 10.26 17.04; H168 -1.71 10.46 16.27; H169 -0.97 9.22 17.09; H170 -1.49 10.61 17.90", "the path's end": "N134 1.91 8.98 14.50; Si159 2.53 9.60 15.96; H160 3.96 10.01 15.81; H161 2.47 8.56 17.02; Cl162 -0.63 7.14 16.95; N163 1.60 10.97 16.54; H164 -0.04 10.46 16.80; H165 1.95 11.39 17.39; H166 1.42 11.72 15.86; N167 -1.01 10.04 16.91; H168 -1.55 10.14 16.05; H169 -0.89 8.95 17.05; H170 -1.51 10.46 17.69"}, "run_times": ["search for the lowest product with the learned potential PET-MAD and D3(BJ), 2 runs (164 to 170 atoms): 724 to 816 s each on 16 vCPUs (AMD EPYC).", "first guesses at the step's saddles with the learned potential PET-MAD and D3(BJ), 2 runs (164 to 170 atoms): 593 to 681 s each on 16 vCPUs (AMD EPYC, Intel Xeon).", "relaxations with a learned potential, and not DFT, 3 runs (162 to 170 atoms): 44 to 59 s each on one shared H100.", "checks of the proposed structures with the learned potential PET-MAD and D3(BJ), 3 runs (164 to 170 atoms): 33 to 445 s each on 8 vCPUs (AMD EPYC).", "r²SCAN+rVV10 relaxation in our DFT code, with the learned potential PET-MAD choosing the steps, 25 runs (159 to 170 atoms): 31 to 139 s each on 16 vCPUs (AMD EPYC, Intel Xeon).", "r²SCAN+rVV10 single point in our DFT code, with a search for lower electronic states, 41 runs (159 to 170 atoms): 38 to 322 s each on 16 vCPUs (AMD EPYC, AMD EPYC 9755, Intel Xeon, Intel Xeon 6975P-C).", "r²SCAN+rVV10 relaxation of a molecule in our DFT code, with the learned potential PET-MAD choosing the steps, 4 runs (4 to 6 atoms): 14 to 41 s each on 8 vCPUs (AMD EPYC, Intel Xeon).", "r²SCAN+rVV10 single point of a molecule in our DFT code, with a search for lower electronic states, 4 runs (4 to 6 atoms): 14 to 64 s each on 8 vCPUs (AMD EPYC, AMD EPYC 9755, Intel Xeon).", "search for the step's paths with the learned potential PET-MAD and D3(BJ) (170 atoms): 10,346 s on 16 vCPUs (AMD EPYC).", "searches for saddles and their ends with a learned potential, and not DFT, 3 runs (170 atoms): 48 to 239 s each on one shared H100.", "turning groups about their bonds, with no energies: 4 s on 4 vCPUs (AMD EPYC).", "r²SCAN+rVV10 search for saddles and their ends in our DFT code, with the learned potential PET-MAD choosing the steps, 3 runs (170 atoms): 1,228 to 6,003 s each on 16 vCPUs (AMD EPYC, Intel Xeon).", "rev-vdW-DF2 single point in our DFT code, with a search for lower electronic states, 4 runs (162 to 164 atoms): 35 to 66 s each on 16 vCPUs (AMD EPYC, Intel Xeon).", "RPBE single point in our DFT code, with a search for lower electronic states, 4 runs (162 to 164 atoms): 30 to 54 s each on 16 vCPUs (AMD EPYC, Intel Xeon Platinum 8488C).", "HSE06-D3(BJ) single point in our DFT code, with a search for lower electronic states (164 atoms): 386 s on 16 vCPUs (Intel Xeon).", "ωB97M-V single point in our DFT code, with a search for lower electronic states (164 atoms): 685 s on 16 vCPUs (Intel Xeon).", "rev-vdW-DF2 single point of a molecule in our DFT code, with a search for lower electronic states, 3 runs (4 to 6 atoms): 11 to 28 s each on 8 vCPUs (AMD EPYC, AMD EPYC 9755, Intel Xeon).", "RPBE single point of a molecule in our DFT code, with a search for lower electronic states, 3 runs (4 to 6 atoms): 7 to 18 s each on 8 vCPUs (AMD EPYC, AMD EPYC 9755, Intel Xeon).", "HSE06-D3(BJ) single point of a molecule in our DFT code, with a search for lower electronic states, 3 runs (4 to 6 atoms): 15 to 31 s each on 8 vCPUs (AMD EPYC, AMD EPYC 9755, Intel Xeon).", "ωB97M-V single point of a molecule in our DFT code, with a search for lower electronic states, 3 runs (4 to 6 atoms): 38 to 71 s each on 8 vCPUs (AMD EPYC, AMD EPYC 9755).", "HSE06-D3(BJ) single point in our DFT code, with a search for lower electronic states (162 atoms): 13 s on one H200.", "ωB97M-V single point in our DFT code, with a search for lower electronic states (162 atoms): 27 s on one H200.", "rev-vdW-DF2 single points on 7 structures in our DFT code, with a search for lower electronic states (170 atoms): 337 s on 16 vCPUs (Intel Xeon).", "RPBE single points on 7 structures in our DFT code, with a search for lower electronic states (170 atoms): 768 s on 16 vCPUs (Intel Xeon).", "HSE06-D3(BJ) single points on 7 structures in our DFT code, with a search for lower electronic states (170 atoms): 3,218 s on 16 vCPUs (Intel Xeon).", "ωB97M-V single points on 7 structures in our DFT code, with a search for lower electronic states (170 atoms): 6,185 s on 16 vCPUs (AMD EPYC 9755).", "r²SCAN+rVV10 force constants by finite differences in our DFT code, 15 runs (162 to 170 atoms): 547 to 2,043 s each on 16 vCPUs (AMD EPYC, AMD EPYC 9755, Intel Xeon).", "r²SCAN+rVV10 force constants by finite differences in our DFT code, 3 runs (4 to 6 atoms): 47 to 175 s each on 8 vCPUs (AMD EPYC, AMD EPYC 9755, Intel Xeon).", "HSE06-D3(BJ) single point in our DFT code, with a search for lower electronic states, 2 runs (162 to 164 atoms): 16 to 20 s each on one H100.", "ωB97M-V single point in our DFT code, with a search for lower electronic states, 2 runs (162 to 164 atoms): 26 to 31 s each on one H100.", "rev-vdW-DF2 single points on 6 structures in our DFT code, with a search for lower electronic states (170 atoms): 555 s on 16 vCPUs (Intel Xeon).", "RPBE single points on 6 structures in our DFT code, with a search for lower electronic states (170 atoms): 378 s on 16 vCPUs (Intel Xeon).", "HSE06-D3(BJ) single points on 6 structures in our DFT code, with a search for lower electronic states (170 atoms): 84 s on one H100.", "ωB97M-V single points on 6 structures in our DFT code, with a search for lower electronic states (170 atoms): 160 s on one H100.", "single points of a molecule or a capped cluster in HSE06-D3(BJ), ωB97M-V, r²SCAN+rVV10, in a triple-zeta basis, in our DFT code, 9 runs (4 to 15 atoms): 4 to 15 s each on 8 vCPUs (AMD EPYC, AMD EPYC 9755, Intel Xeon).", "CCSD(T) of a molecule or a capped cluster in a triple-zeta basis, with MP2 in a quadruple-zeta one, in our DFT code, 9 runs (4 to 15 atoms): 5 to 57 s each on 8 vCPUs (AMD EPYC, AMD EPYC 9755, Intel Xeon)."]}